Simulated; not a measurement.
{"title": "A matched pair for the selective deposition of Mo: MoCl₅, with BuCCH as the inhibitor, on W(110) and on Si₃N₄", "precursor": "MoCl₅ [molybdenum pentachloride]", "inhibitor": "BuCCH [1-hexyne]", "co-reactant": "H₂ [hydrogen]", "series": ["Selective deposition: each precursor, after BuCCH [1-hexyne], on two surfaces. The first is bare W(110), and the second is amorphous Si₃N₄ with 4.3 NH₂ and 4.3 NH per nm²", "Selective deposition: MoCl₅ [molybdenum pentachloride], after each inhibitor, on two surfaces. The first is bare W(110), and the second is amorphous Si₃N₄ with 4.3 NH₂ and 4.3 NH per nm²"], "method": "Plane-wave PAW DFT, on periodic slabs. Learned potentials quenched any glass and proposed the poses and paths, and r²SCAN+rVV10 refined the lowest, so it gives the structures, bond lengths and charges. The other functionals' energies are single points on those structures, with hybrids only where the slab has a gap. A lower pose or path may exist, and only a few sorts of first reaction were searched. On a layer those were up to three sorts at what is left of the surface, and one attack on the inhibitor.", "known_errors": "Such calculations failed our test of whether they predict a measured selectivity. A kinetic rule, which we fixed beforehand, turned their energies into a call of growth on one surface, on the other, or with no selectivity. It was right for 22 of 50 published cases (44%), where always saying “no selectivity” is right for 25. Of the 25 selective cases it got 6 and had 3 backwards, and it called 9 of the other 25 selective. Where all the functionals agreed it was right for 19 of 38. On 24 further cases it got 11, as does that same guess. This tests the slabs, the energies and that rule together, and says nothing of any one energy's accuracy. The simpler comparisons of rates that are given here weren't tested themselves, and neither they nor the methods' agreement should be read as a forecast of whether or where a film grows. Each surface is one small, ideal patch, which is taken to stay as it is. A rate is that of the most reactive site that was found, however scarce, so a face with few such sites can seem as reactive as one with many. Steps, grain boundaries, dirt, later reactions, the precursor's decomposition in the gas and the growth of nuclei are left out, so a ratio of first steps' rates isn't a film's selectivity. This method's transition states missed our check against measurements: r²SCAN+rVV10 put 18 of 19, mostly of small molecules on silicon and metals, lower against the gas than experiments do, and was off by 0.38 eV on average (76% of their mean size, or 3.7 decades in a rate at 250 °C), and rev-vdW-DF2 by 0.30 eV (59%). A second check judged r²SCAN+rVV10's mean errors by pass marks that we fixed beforehand. Its measurements are mostly of small molecules, and its desorptions mostly of weakly bound ones, near 200 K. The 55 free-energy barriers to desorption from metals were 22% off, mostly too high, which passes, but is no better than guessing one value for all (rev-vdW-DF2 was 30% off, mostly too low, and misses). Without Au and Ag r²SCAN+rVV10's error is 32%, which would miss. The 31 on bare oxides and graphite were 18% off, which passes (rev-vdW-DF2 was 29% off, and misses). The 20 prefactors of desorption were 1.5 decades off, mostly too high, which only just passes, but is no better than guessing one value for all. The 16 free-energy barriers to a first reaction on metals were 26% off, mostly too low, which misses (rev-vdW-DF2 was 26% off, mostly too low, and misses). The 14 free-energy barriers to a layer's decomposition on metals were 51% off, mostly too high, which misses, and is no better than guessing one value for all (rev-vdW-DF2 was 50% off, and misses). The worst was four times too high, in a perfect layer that left its fragments no free site, and 3 more layers gave no value. The 10 chances that a precursor reacts at a collision were 4.2 decades off, too high in 8, which misses, and is no better than guessing one value for all (rev-vdW-DF2 was 4.0 decades off, too high in 8, and misses). About half of those references are our estimates from the dose that saturates a face, whereas the calculation is for its best site. The 12 chances that H₂ or CH₄ reacts at a collision with a metal were 1.6 decades off, too high in 12, which passes (rev-vdW-DF2 was 1.0 decades off, too high in 10, and passes). The 43 full layers' densities were 27% off, which misses. On metals the outcome was right for 42 of 43 molecules that react on heating, and 18 of 27 that leave whole, which misses. Another 5 of its slowest cases hadn't ended. No rate was checked for a precursor of Mo, Ru or Hf, on a native oxide, or for any precursor on a layer. The Si₃N₄ slab isn't in its lowest form. The values here count from the slab as it was prepared, unless they say otherwise.", "definitions": "Energies are electronic ones, in eV, with no zero-point term. A binding energy, a top and a reaction energy count from the surface and the molecule apart, and are negative where they lie lower. A reaction's top is its highest saddle, or what stands in for one, and its products may lie higher still. Its barrier is that top above the whole molecule's bound state, as it's given. No barrier was searched between that state and the gas or a path's start, so the desorption barrier is taken as the binding's size. A reaction's values are those of the site where its path was followed, and its product may lie lower at another. A table of the fastest reaction's rates takes each method's own fastest at each temperature. But on a layer each reaction's way in from the gas was followed too, and gives the top where it's the harder step. A layer's loss counts from the intact layer, with any co-reactant apart. It's that of one of the better-held molecules, so a weaker one may go sooner, and the last ones later. A method that has no value for it is given r²SCAN+rVV10's in the fates. Those and the uptakes are a freshly dosed layer's, before any co-reactant. A star marks what is bound to the surface, and ·H a molecule or ligand that has taken up a hydrogen.", "rates": {"about": "Rates are by transition-state theory, from each named method's energies on r²SCAN+rVV10's structures, with a value for each temperature. The spread is the range of the methods' logarithms. rev-vdW-DF2 and optB88-vdW are close kin, so their agreement shows little. Gases are ideal, with their translation, rigid rotation, symmetry number and spin. Calculated vibrations are r²SCAN+rVV10's harmonic ones, of the whole molecule and of the surface's light atoms that it engages. A small imaginary one counts as real, and any under 50 cm⁻¹ is raised to that. Vibrations from the clean face are r²SCAN+rVV10's harmonic ones for the same sort of state without the inhibitor, so they leave out any entropy that crowding takes. Estimated vibrations come from a rule of ours, which turns a gas's rigid motions into soft vibrations and is fitted to calculated ones, so their prefactors are only typical ones. On 919 calculated states, most of them outside that fit, it misses the free energy's thermal part by 12% on average (about 13-fold in a rate at 280 °C), and by far more with bulky ligands, so it's shifted to match a like calculated state where there is one. Every site is taken to cover 0.2 nm², to match the calculated one, to ignore its neighbours and to trap each molecule that strikes it while it's empty. Desorption follows from that by detailed balance. “At once” marks a constant over kT/h, about 10¹³ s⁻¹, where this theory fails and no spread is given. A reaction's rate is how fast an unreacted site is converted for good, if that were its only reaction. A product can fall back until its by-product leaves, or until a further step uses it up, which is assumed to take a second. Only the time that a site spends unreacted is counted, so a rate can exceed that step's. A layer's group that leaves as a molecule counts as lost only once it's in the gas. An H atom that splits off an arriving molecule on a metal is assumed not to return. The rate includes the wait for a molecule, so it can't exceed the collisions, and methods that all reach that limit may still differ on the barrier. Tunnelling, other conformers and a weakly bound molecule's free gliding are left out, so the spread isn't the whole error. These are single steps on an ideal face, and not rates of growth.", "celsius": [250, 400, 550], "pressures_Pa": {"inhibitor": 100, "co-reactant": 100}}, "surfaces": {"W(110)": {"is": "bare W(110)", "work_function_eV": {"r²SCAN+rVV10": 4.99}}, "Si₃N₄": {"is": "amorphous Si₃N₄ with 4.3 NH₂ and 4.3 NH per nm²", "note": "This is one patch of 1.2 nm² of one glass, whose sites differ from each other and from other patches'. Its top has tetrahedra that share an edge, which may be unusually reactive.", "slab's_band_edges_from_the_vacuum_eV": {"r²SCAN+rVV10": {"highest_filled": -4.53, "lowest_empty": -0.76}, "HSE06-D3(BJ)": {"highest_filled": -5.15, "lowest_empty": -0.75}}}}, "precursor_on_the_clean_surfaces": {"W(110)": {"cell": "1.13 nm², 64 atoms before the gas, 3×3 k-points and 510 eV", "doubts": ["Some of these results are doubtful; see the notes after them."], "whole_molecule": {"held_by": "4 bonds between its Mo and the face's W and 6 bonds between its Cl and the face's W", "shortest_distances_Å": {"its Mo to the face's W": 2.74, "its Cl to the face's W": 2.42}, "its_most_stretched_bond": "Mo–Cl, by 18%", "bader_charge_of_the_bound_molecule_e": -1.73, "binding_energy_eV": {"r²SCAN+rVV10": -6.79, "rev-vdW-DF2": -6.19, "optB88-vdW": -6.05, "spread": "0.74 eV (11%)"}, "vibrations": "calculated", "desorption": {"log10_prefactor_per_second_at_400_C": 18.0, "log10_rate_constant_per_second": {"r²SCAN+rVV10": [-46.1, -31.8, -22.7], "rev-vdW-DF2": [-40.3, -27.3, -19.1], "optB88-vdW": [-39.0, -26.3, -18.2], "spread": [7.1, 5.5, 4.5]}}}, "fastest_reaction_by_r²SCAN+rVV10_at_400_C": {"equation": "MoCl₅ → MoCl₄* + Cl*", "doubts": ["Some of these results are doubtful; see the notes after them."], "sort": "scission of its Mo–Cl bond", "lengths_at_its_top_Å": {"Mo–Cl, parting": 2.69}, "bader_charge_of_the_gas's_atoms_at_its_end_e": -1.92, "vibrations": "calculated", "notes_on_the_results": {"doubts": ["By r²SCAN+rVV10 at 400 °C its product mostly falls back, so its rate rests on the assumed further step, and would be higher if that is quicker, as when its parts move apart on the metal or one of them desorbs."]}}, "notes_on_the_results": {"doubts": ["The search for poses also met a reacted state (MoCl₅ → MoCl₃* + Cl* + Cl*) at about -7.4 eV in r²SCAN+rVV10, below the bound molecule and every product on the surface that is given. No path to it is given, so the molecule may be held more firmly than these values and rates suggest."]}}, "Si₃N₄": {"cell": "1.16 nm², 105 atoms before the gas, 1×1 k-points and 510 eV", "doubts": ["Some of these results are doubtful; see the notes after them."], "whole_molecule": {"held_by": "1 bond between its Mo and the face's N and 2 hydrogen bonds between its Cl and the face's H", "shortest_distances_Å": {"its Mo to the face's N": 1.88, "its Cl to the face's H": 2.08}, "its_most_stretched_bond": "Mo–Cl, by 10%", "bader_charge_of_the_bound_molecule_e": -0.68, "binding_energy_eV": {"r²SCAN+rVV10": -2.49, "rev-vdW-DF2": -2.27, "optB88-vdW": -2.47, "HSE06-D3(BJ)": -2.83, "spread": "0.56 eV (22%)"}, "vibrations": "calculated", "desorption": {"log10_prefactor_per_second_at_400_C": 18.3, "log10_rate_constant_per_second": {"r²SCAN+rVV10": [-4.3, 0.8, 3.9], "rev-vdW-DF2": [-2.2, 2.4, 5.2], "optB88-vdW": [-4.1, 0.9, 4.1], "HSE06-D3(BJ)": [-7.5, -1.8]}}}, "fastest_reaction_by_r²SCAN+rVV10_at_400_C": {"equation": "N–H* + MoCl₅ → N–MoCl₄* + HCl", "sort": "exchange of its Cl with the face's N–H", "lengths_at_its_top_Å": {"N–H, parting": 3.25, "Mo–Cl, parting": 3.53, "Mo–N, forming": 1.92}, "vibrations": "calculated", "log10_prefactor_per_second_at_400_C": 12.4, "notes_on_the_results": {"doubts": ["At its path's end the HCl has given its proton to another atom, so its desorption energy includes its forming again."]}}, "other_reactions": [{"equation": "MoCl₅ → MoCl₅*, with new covalent bonds", "notes_on_the_results": {"doubts": ["At 400 °C its product mostly falls back."]}}], "notes_on_the_results": {"doubts": ["One of the face's protons moved to, or well towards, another atom under the bound molecule. The binding includes that, and no barrier to it was searched for."]}}}, "inhibitor_on_the_clean_surfaces": {"W(110)": {"cell": "1.13 nm², 64 atoms before the gas, 3×3 k-points and 510 eV", "whole_molecule": {"held_by": "6 bonds between its C and the face's W", "shortest_distances_Å": {"its C to the face's W": 2.14}, "its_most_stretched_bond": "C–C, by 19%", "bader_charge_of_the_bound_molecule_e": -1.31, "binding_energy_eV": {"r²SCAN+rVV10": -5.16, "rev-vdW-DF2": -4.61, "optB88-vdW": -4.44, "spread": "0.72 eV (14%)"}, "vibrations": "calculated", "desorption": {"log10_prefactor_per_second_at_400_C": 19.1, "log10_rate_constant_per_second": {"r²SCAN+rVV10": [-30.1, -19.1, -12.2], "rev-vdW-DF2": [-24.9, -15.1, -8.9], "optB88-vdW": [-23.2, -13.8, -7.8], "spread": [6.9, 5.3, 4.4]}}}, "fastest_reaction_by_r²SCAN+rVV10_at_400_C": {"equation": "BuCCH → C₆H₉* + H*, by C–H scission", "doubts": ["Some of these results are doubtful; see the notes after them."], "sort": "scission of its C–H bond", "lengths_at_its_top_Å": {"C–H, parting": 1.65}, "bader_charge_of_the_gas's_atoms_at_its_end_e": -1.99, "barrier_eV": {"r²SCAN+rVV10": 1.2, "rev-vdW-DF2": 1.13, "optB88-vdW": 1.15, "spread": "0.07 eV (6%)"}, "top_eV": {"r²SCAN+rVV10": -3.96, "rev-vdW-DF2": -3.48, "optB88-vdW": -3.29, "spread": "0.67 eV (17%)"}, "reaction_energy_eV": {"r²SCAN+rVV10": -5.21, "rev-vdW-DF2": -4.6, "optB88-vdW": -4.4, "spread": "0.81 eV (16%)"}, "vibrations": "calculated", "log10_prefactor_per_second_at_400_C": 13.7, "notes_on_the_results": {"doubts": ["By r²SCAN+rVV10 at 400 °C its H could return within a second, so its rate holds only if that H is carried off."]}}, "log10_rate_of_the_fastest_reaction_per_site_per_second": {"r²SCAN+rVV10": [5.1, 5.3], "rev-vdW-DF2": [3.9, 5.3, 5.3], "optB88-vdW": [3.6, 5.2, 5.3]}}, "Si₃N₄": {"cell": "1.16 nm², 105 atoms before the gas, 1×1 k-points and 510 eV", "whole_molecule": {"held_by": "no bond or hydrogen bond, going by distances", "shortest_distances_Å": {"its H to the face's N": 2.19}, "bader_charge_of_the_bound_molecule_e": -0.01, "binding_energy_eV": {"r²SCAN+rVV10": -0.79, "rev-vdW-DF2": -0.71, "optB88-vdW": -0.87, "HSE06-D3(BJ)": -0.87, "ωB97M-V": -0.83, "spread": "0.16 eV (20%)"}, "vibrations": "calculated", "desorption": {"log10_prefactor_per_second_at_400_C": 16.9, "log10_rate_constant_per_second": {"r²SCAN+rVV10": [10.5, 12.0, 12.9], "rev-vdW-DF2": [11.4, 12.6, "at once"], "optB88-vdW": [9.8, 11.4, 12.4], "HSE06-D3(BJ)": [9.8, 11.4, 12.4], "ωB97M-V": [10.2, 11.7, 12.7], "spread": [1.2, null]}}}, "fastest_reaction_by_r²SCAN+rVV10_at_400_C": {"equation": "N–H* + BuCCH → N–(BuCCH·H)*", "sort": "addition of the face's N–H across its C≡C bond", "lengths_at_its_top_Å": {"N–H, parting": 1.02, "H–C, forming": 2.64, "C–N, forming": 1.87}, "bader_charge_of_the_gas's_atoms_at_its_end_e": 0.39, "barrier_eV": {"r²SCAN+rVV10": 1.77, "rev-vdW-DF2": 1.66, "optB88-vdW": 1.72, "HSE06-D3(BJ)": 1.84, "ωB97M-V": 1.94, "spread": "0.28 eV (16%)"}, "top_eV": {"r²SCAN+rVV10": 0.98, "rev-vdW-DF2": 0.96, "HSE06-D3(BJ)": 0.97, "ωB97M-V": 1.11}, "reaction_energy_eV": {"r²SCAN+rVV10": -1.89, "rev-vdW-DF2": -1.79, "optB88-vdW": -1.88, "HSE06-D3(BJ)": -2.0, "ωB97M-V": -1.8, "spread": "0.21 eV (11%)"}, "vibrations": "calculated and estimated", "log10_prefactor_per_second_at_400_C": 11.5}, "log10_rate_of_the_fastest_reaction_per_site_per_second": {"r²SCAN+rVV10": [-8.9, -8.3, -6.8], "rev-vdW-DF2": [-9.5, -8.1, -6.7], "optB88-vdW": [-8.2, -7.3, -6.0], "HSE06-D3(BJ)": [-8.1, -8.2, -6.7], "ωB97M-V": [-9.0, -9.1, -7.4], "spread": [1.8]}, "other_reactions": [{"equation": "BuCCH → C₆H₉* + H*, by C–H scission, opening one of the face's Si–N bonds", "r²SCAN+rVV10": {"top_eV": 0.82, "reaction_energy_eV": -0.55}, "notes_on_the_results": {"doubts": ["At 400 °C its product mostly falls back."]}}, {"equation": "NH₂* + BuCCH → C₆H₉* + NH₃", "r²SCAN+rVV10": {"top_eV": 1.17, "reaction_energy_with_the_by_product_in_the_gas_eV": 0.01}}, {"equation": "BuCCH → C₆H₁₀*, with new covalent bonds", "r²SCAN+rVV10": {"top_eV": 1.45, "reaction_energy_eV": -1.77}}]}}, "inhibitor_layers": {"W(110)": {"form": "a layer of C₆H₉ from BuCCH, held by C–W bonds (BuCCH → C₆H₉* + ½ H₂)", "height_Å": 7.4, "bonds_to_the_face": {"C–W": {"for_each_molecule": 6.0, "mean_Å": 2.2}}, "share_of_the_face_hidden_from_above": 0.99, "widest_opening_from_above_Å": 0.3, "widest_opening_with_one_missing_Å": 0.6, "energy_of_adding_the_first_eV": {"r²SCAN+rVV10": -4.21, "rev-vdW-DF2": -3.8, "optB88-vdW": -3.69, "spread": "0.52 eV (12%)"}, "loss_by_H₂": {"equation": "C₆H₉* + H₂ → BuCCH + H*", "doubts": ["Some of these results are doubtful; see the notes after them."], "top_eV": {"rev-vdW-DF2": 0.45, "optB88-vdW": 0.44}, "note": "In r²SCAN+rVV10 its top is crossed far faster than this, and the rate is set by the escape of what leaves.", "reaction_energy_with_the_by_product_adsorbed_eV": {"r²SCAN+rVV10": -1.44, "rev-vdW-DF2": -1.28, "optB88-vdW": -1.24, "spread": "0.20 eV (14%)"}, "reaction_energy_with_the_by_product_in_the_gas_eV": {"r²SCAN+rVV10": 2.81, "rev-vdW-DF2": 2.61, "optB88-vdW": 2.66, "spread": "0.20 eV (7%)"}, "the_same_with_the_product_settled_to_a_lower_form_which_the_rates_do_not_use_eV": {"r²SCAN+rVV10": 2.6, "rev-vdW-DF2": 2.39, "optB88-vdW": 2.43, "spread": "0.21 eV (8%)"}, "vibrations": "calculated", "notes_on_the_results": {"doubts": ["Its saddle is very loose, or another motion's.", "The layer is crowded, in that its weakest molecule gains 1.4 eV less than a lone one in r²SCAN+rVV10. Any one molecule's loss can relieve that, so a fast loss may only thin the layer."]}}}, "Si₃N₄": {"no_layer": "No layer was built, since by r²SCAN+rVV10 the whole molecule leaves within a second even at 100 °C, and no reaction that was found would leave a lasting product within an hour at 1 kPa and up to 400 °C."}}, "precursor_on_a_full_layer": {"W(110)": {"cell": "1.48 nm², with 204 atoms in the slab and its layer, 2×2 k-points and a cutoff of 510 eV", "doubts": ["Some of these results are doubtful; see the notes after them."], "not_searched": ["No attack on the inhibitor was searched, since none of the usual sorts suits it and this precursor."], "whole_molecule": {"held_by": "the charge that it has traded with the surface, with no bond or hydrogen bond, going by distances", "shortest_distances_Å": {"its Cl to an inhibitor's H": 2.73}, "height_of_its_Mo_above_the_undisturbed_layer's_highest_heavy_atom_Å": 2.0, "bader_charge_of_the_bound_molecule_e": -0.56, "binding_energy_eV": {"r²SCAN+rVV10": -1.22, "rev-vdW-DF2": -0.95, "optB88-vdW": -1.21, "spread": "0.27 eV (22%)"}, "vibrations": "estimated", "desorption": {"log10_prefactor_per_second_at_400_C": 16.8, "log10_rate_constant_per_second": {"r²SCAN+rVV10": [6.5, 8.8, 10.3], "rev-vdW-DF2": [9.1, 10.8, 11.9], "optB88-vdW": [6.5, 8.9, 10.3], "spread": [2.6, 2.0]}}}, "fastest_reaction_by_r²SCAN+rVV10_at_400_C": {"equation": "MoCl₅ → MoCl₄* + Cl*", "doubts": ["Some of these results are doubtful; see the notes after them."], "sort": "scission of its Mo–Cl bond", "lengths_at_its_top_Å": {"Mo–Cl, parting": 3.78}, "barrier_eV": {"r²SCAN+rVV10": 1.59, "rev-vdW-DF2": 1.77, "optB88-vdW": 2.09, "spread": "0.50 eV (31%)"}, "top_eV": {"r²SCAN+rVV10": 0.38, "rev-vdW-DF2": 0.82, "optB88-vdW": 0.88, "spread": "0.50 eV (132%)"}, "vibrations": "from the clean face and estimated", "log10_prefactor_per_second_at_400_C": 11.4, "notes_on_the_results": {"doubts": ["By r²SCAN+rVV10 at 400 °C its product mostly falls back, so its rate rests on the assumed further step, and would be higher if that is quicker.", "Its saddle wasn't followed down to the reactants and the products."]}}, "notes_on_the_results": {"doubts": ["The bound precursor is partly or wholly an ion, with no bond to the face or the layer. Such ions repel, so this binding holds only for about one to a cell, and doesn't show that they would fill the sites. No hybrid checked that transfer of charge, which semilocal functionals tend to overstate."]}}}, "precursor_on_a_layer_with_one_molecule_missing": {"W(110)": {"cell": "1.48 nm², with 189 atoms in the slab and its layer, 2×2 k-points and a cutoff of 510 eV", "doubts": ["Some of these results are doubtful; see the notes after them."], "not_searched": ["No attack on the inhibitor was searched, since none of the usual sorts suits it and this precursor."], "whole_molecule": {"held_by": "the charge that it has traded with the surface, with no bond or hydrogen bond, going by distances", "shortest_distances_Å": {"its Cl to an inhibitor's H": 2.7}, "height_of_its_Mo_above_the_undisturbed_layer's_highest_heavy_atom_Å": 0.9, "bader_charge_of_the_bound_molecule_e": -0.62, "binding_energy_eV": {"r²SCAN+rVV10": -1.33, "rev-vdW-DF2": -1.0, "optB88-vdW": -1.31, "spread": "0.33 eV (25%)"}, "vibrations": "estimated", "desorption": {"log10_prefactor_per_second_at_400_C": 16.8, "log10_rate_constant_per_second": {"r²SCAN+rVV10": [5.4, 8.0, 9.6], "rev-vdW-DF2": [8.6, 10.5, 11.6], "optB88-vdW": [5.6, 8.2, 9.7], "spread": [2.5, 2.0]}}}, "fastest_reaction_by_r²SCAN+rVV10_at_400_C": {"equation": "MoCl₅ → MoCl₄* + Cl*", "doubts": ["Some of these results are doubtful; see the notes after them."], "sort": "scission of its Mo–Cl bond", "lengths_at_its_top_Å": {"Mo–Cl, parting": 3.19}, "barrier_eV": {"r²SCAN+rVV10": 0.46, "rev-vdW-DF2": 0.18, "optB88-vdW": 0.62, "spread": "0.44 eV (96%)"}, "top_eV": {"r²SCAN+rVV10": -0.87, "rev-vdW-DF2": -0.81, "optB88-vdW": -0.69, "spread": "0.18 eV (21%)"}, "reaction_energy_eV": {"r²SCAN+rVV10": -1.02, "rev-vdW-DF2": -0.93, "optB88-vdW": -0.82, "spread": "0.20 eV (20%)"}, "vibrations": "from the clean face and estimated", "log10_prefactor_per_second_at_400_C": 11.4, "notes_on_the_results": {"doubts": ["By r²SCAN+rVV10 at 400 °C its product mostly falls back, so its rate rests on the assumed further step, and would be higher if that is quicker, as when its parts move apart on the metal or one of them desorbs.", "Its saddle wasn't followed down to the reactants and the products.", "Its other top is the higher in free energy by rev-vdW-DF2, whose rate counts from that one.", "The search moved inhibitors by up to 3.0 Å across the face, and the energies include that. No barrier to those moves was calculated, so the layer may block more than this shows.", "Other bonds changed too, or an inhibitor was pushed up, and the energies include that."]}}, "log10_rate_of_the_fastest_reaction_per_site_per_second": {"r²SCAN+rVV10": [-5.1, -7.1, -8.3], "rev-vdW-DF2": [-5.9, -7.7, -8.8], "optB88-vdW": [-7.0, -8.5, -9.5], "spread": [1.2]}, "notes_on_the_results": {"doubts": ["The bound precursor is partly or wholly an ion, with no bond to the face or the layer. Such ions repel, so this binding holds only for about one to a cell, and doesn't show that they would fill the sites. No hybrid checked that transfer of charge, which semilocal functionals tend to overstate."]}}}, "comparison": {"about": "These are calculated steps on ideal slabs, and no forecast of whether or where a film grows, even where the methods agree. A rule that we built on such steps called 22 of 50 published cases of selective deposition rightly (44%), where always saying “no selectivity” gets 25. What follows comes from the same states as the rates above. The precursor's uptake is how often an empty site gains it for at least a second. Where the bound molecule stays that long, every collision is assumed to count, less any that a calculated saddle before that state turns back. Otherwise it's the collisions times the chance of its likeliest reaction that leaves its central atom there. It has a range where a product can fall back or carry that atom off, or where the whole molecule, if it ignored its neighbours, would fill most sites but leaves within a second, as the further step that uses that state up takes a second or no time. Where r²SCAN+rVV10 has a by-product leave within that second, its calculated exit is the further step, and gives no range. By our own criterion the inhibitor stays where a lone molecule takes the layer's form within 100 s at 100 Pa, and then can't return to the gas within a second. A form that loses an H to a metal, or an acidic one to a bare metallic nitride's N or a metal's adsorbed O (whose hop to the metal is assumed), stays instead unless it's over 0.2 eV uphill in free energy, with that H adsorbed or gone as H₂ at 0.1 Pa, and always where we lack the H's energy. The layer is then taken to be complete, unless heat removes one of its molecules, or takes one over the top of a scission on a metal (other than a β hydrogen's), within a second, which may only thin it, and the precursor then has no rate. Nor has it where a form that wouldn't last crosses such a top, or loses one of two fragments other than H, sooner than it returns to the gas. Otherwise, where no form stays the surface is taken to be clean, though a few molecules may still break there, and where only another form does, whose layer wasn't calculated, the precursor has no rate. A layer is full by our own cut-off on what a further molecule gains, and a missing molecule's site is as it was before the inhibitor came. Further bonds, cross-links and reactions of a molecule's leftover ligands are left out, and only a few sorts of loss were searched. A form that has given off a by-product is assumed not to return, though on a hydroxylated oxide it might, by taking a neighbouring OH's proton.", "the_inhibitor's_fate": {"W(110)": {"note": "These leave out its decomposition, which has no calculated rate.", "r²SCAN+rVV10": ["stays unless it decomposes", "stays unless it decomposes", "stays unless it decomposes"], "rev-vdW-DF2": ["stays unless it decomposes", "stays unless it decomposes", "stays unless it decomposes"], "optB88-vdW": ["stays unless it decomposes", "stays unless it decomposes", "stays unless it decomposes"]}, "Si₃N₄": {"r²SCAN+rVV10": ["reacts too slowly to stay", "reacts too slowly to stay", "reacts too slowly to stay"], "rev-vdW-DF2": ["reacts too slowly to stay", "reacts too slowly to stay", "reacts too slowly to stay"], "optB88-vdW": ["reacts too slowly to stay", "reacts too slowly to stay", "reacts too slowly to stay"], "HSE06-D3(BJ)": ["reacts too slowly to stay", "reacts too slowly to stay", "reacts too slowly to stay"], "ωB97M-V": ["reacts too slowly to stay", "reacts too slowly to stay", "reacts too slowly to stay"]}}, "log10_of_the_precursor's_uptake_on_W(110)_over_that_on_Si₃N₄": {"without the inhibitor": {"r²SCAN+rVV10": [0.0, 0.1, 0.5], "rev-vdW-DF2": [0.0, 0.5, "0.4 to 1.4"], "optB88-vdW": [0.0, 0.0]}}, "at_400_C": {"the inhibitor": "By r²SCAN+rVV10, on W(110) the inhibitor stays unless it decomposes, and on Si₃N₄ it reacts too slowly to stay. On W(110) one more molecule would still lower the free energy, by about 1.3 eV, so a real layer is probably denser, and may block better. On W(110) no rate is given for the layer's loss by heat.", "without the inhibitor": "By r²SCAN+rVV10, on W(110) the precursor binds by 6.8 eV and stays, and is assumed to be taken up at every collision, which is an upper limit, as any barrier on its way in is left out. On Si₃N₄ the precursor is taken up by reacting (N–H* + MoCl₅ → N–MoCl₄* + HCl), at about 10^4 s⁻¹. On Si₃N₄ that uptake is an empty site's, but most sites hold the whole molecule, and so react at about 10^2 s⁻¹. Its calculated uptake is within tenfold on the two by all 3 methods. It's over 1 s⁻¹ on both by all 3 methods."}}, "run_times": {"about": "Measured hours of all the calculations that this pair draws on, most of which other records share. A card is a GPU.", "programs": ["dft", "dft", "PET-MAD-S 1.6.0", "simple-dftd3 1.7"], "r²SCAN+rVV10": {"core_hours": 1100.34}, "rev-vdW-DF2": {"core_hours": 126.18}, "optB88-vdW": {"core_hours": 118.05}, "HSE06-D3(BJ)": {"core_hours": 14.07, "card_hours": 0.06}, "ωB97M-V": {"core_hours": 49.08, "card_hours": 0.01}, "searches, and other runs": {"core_hours": 411.85, "card_hours": 0.25}}}